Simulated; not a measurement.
{"formula": "MnTe6O13", "space_group": "R-3", "property": "effective masses", "method": {"name": "r²SCAN+U without spin–orbit coupling or phonons, as the bare bands' conductivity masses, averaged over each edge's carriers at 300 K", "program": "The DFT code and BoltzTraP2 26.3.1"}, "notes": ["A carrier's mass is the harmonic mean over directions.", "The distance to the next band is the least at one k-point, among the states within 0.1 eV of the edge.", "Spin–orbit coupling on its heavy atoms can change the masses markedly.", "The moments are held in their order, which a real crystal may have lost at 300 K. Another order, even of nearly the same energy, can halve or double a heavy mass.", "Values are capped at 50 mₑ. A heavier mass is only rough, and the interpolation's noise can make it far too light.", "These masses can depend strongly on the U, and with the same U two codes differed by a quarter in one of our tests. Real carriers in such a crystal may hop as small polarons, which are left out.", "Coordinates of k are in the reciprocal axes of the conventional cell.", "The remaining notes are on the crystal's structure and ground state.", "In our tests on oxides of divalent Mn or Ni, the gap in r²SCAN with a U was mostly too narrow, by up to 1.8 eV.", "r²SCAN+U can choose the wrong magnetic order, or give one to a crystal that really has none."], "caution": "Some of these results are doubtful; see the notes after them.", "values": {"electron_mass_mₑ": 3.9, "electron_masses_by_direction_mₑ": {"in the ab plane": 3.3, "along c": 6.2}, "electron_density_of_states_mass_mₑ": 4.3, "effective_density_of_conduction_states_at_300_K_per_cm3": 2.3e+20, "conduction_bottom_at": "zone-boundary point k = (0, 0, 1.5)", "distance_to_the_next_conduction_band_of_its_spin_eV": 0.08, "hole_mass_mₑ": 37, "hole_masses_by_direction_mₑ": {"in the ab plane": "over 50", "along c": 21}, "hole_density_of_states_mass_mₑ": 16, "effective_density_of_valence_states_at_300_K_per_cm3": 1.7e+21, "valence_top_at": "near k = (0, 0, 0.69)", "distance_to_the_next_valence_band_of_its_spin_eV": 0.0}, "structure": {"cell": {"a": 10.28, "c": 19.419}, "sites": [["Mn", "6c", 0, 0, 0.2435], ["Te", "18f", 0.0604, 0.231, 0.9083], ["Te", "18f", 0.0839, 0.2372, 0.4032], ["O", "6c", 0, 0, 0.4098], ["O", "18f", -0.0006, 0.7481, 0.4461], ["O", "18f", 0.0492, 0.1962, 0.8141], ["O", "18f", 0.0537, 0.1816, 0.0711], ["O", "18f", 0.0884, 0.8819, 0.3077]], "relaxed_in": "r²SCAN+U (U = 1.7 eV on Mn)", "starting_structure": "a measured one from the Crystallography Open Database"}, "ground_state": {"method": "r²SCAN+U", "program": "dft", "energy_above_hull_meV_per_atom": 0, "magnetic_order": "antiferromagnetic"}, "notes_on_the_results": {"notes": ["Holes, whose edge lies at a point near k = (0, 0, 0.69): 61 mₑ in the ab plane and 20.7 along c, with a harmonic mean of 37.0. Their density-of-states mass, with all bands and valleys, is 16.4 mₑ. At the edge's own wavevector, the next band of its spin lies 0.07 eV lower. Among the states within 0.1 eV of the edge, that vertical distance falls to zero."], "on_the_method": {"known_error": "We have no test on magnets or on bands as narrow as its electrons' and holes', whose masses depend strongly on the functional and the U, and whose real carriers often hop as small polarons."}}, "run_times": {"this_property": ["r²SCAN+U single point with band energies, 6 runs (40 atoms, 81 k-points, spin-polarised): from 75 s (bands at 16 k-points) to 12 min (bands at 320 k-points) on 16 vCPUs (AMD EPYC), summing to 36 min.", "BoltzTraP2, band interpolation and Boltzmann transport (40 atoms, 10 bands, 419 irreducible k-points): 11 s on 4 vCPUs (AMD EPYC).", "Together these used 9.7 vCPU-hours."]}}